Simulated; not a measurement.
{"formula": "MnSiON", "space_group": "Pca2_1", "property": "piezoelectric response", "method": {"name": "r²SCAN+U (U = 1.7 eV on Mn), from the Berry phases and stresses of strained cells, the Born charges and the vibrations at Γ, at 0 K, with those charges from Berry phases, and with the electronic permittivity in HSE06, in its magnetic order", "program": "dft", "known_error": "In our tests of r²SCAN on three crystals like wurtzite, d₃₃ was 2 to 20% from the measured one, and a soft crystal's coefficients, or those whose electrons' and atoms' parts largely cancel, can be much further off; none of those tests was on a magnet or was in r²SCAN+U."}, "notes": ["Perturbation theory here doesn't take r²SCAN with spin, so the electronic permittivity, on which k² and g rest in part, is HSE06's. In our tests HSE06's electronic permittivity was 5% below the measured one in MnO, and 7 to 25% below PBEsol+U's in four oxides.", "The coefficients are the independent ones of one domain, in Voigt's notation, with x along a and y in the plane of a and b. e is for a held strain, and d for a free crystal. Both change sign in the inverted crystal.", "HSE06, or a U, can also open a gap in a crystal that is really a metal, and an insulator's response then doesn't apply to it.", "The remaining notes are on the crystal's structure and ground state.", "r²SCAN can give a metal moments that are too large, or that the real one lacks, and can choose the wrong order."], "caution": "Some of these results are doubtful; see the notes after them.", "values": {"largest_longitudinal_e_C_per_m2": 1.54, "largest_longitudinal_d_pC_per_N": 16.3, "largest_shear_d_pC_per_N": 19.6, "size_of_hydrostatic_d_pC_per_N": 4.0, "largest_longitudinal_g_mV_m_per_N": 125, "largest_thickness_coupling_k2_percent": 14.7, "largest_shear_thickness_coupling_k2_percent": 9.9, "largest_clamped_film_e31f_C_per_m2": 0.87, "largest_harvesting_figure_GPa": 6.2, "e_C_per_m2": {"e15": -0.02, "e24": 0.12, "e31": -0.31, "e32": 0.02, "e33": 1.54}, "d_pC_per_N": {"d15": -0.6, "d24": 1.7, "d31": -9.0, "d32": -3.3, "d33": 16.3}, "elastic_constants_GPa": {"C11": 99.4, "C12": 60.7, "C13": 48.4, "C22": 127, "C23": 60.4, "C33": 134, "C44": 67.3, "C55": 26.2, "C66": 21.3}}, "structure": {"cell": {"a": 6.37, "b": 6.754, "c": 4.165}, "sites": [["Mn", "4a", 0.109, 0.1138, 0], ["Si", "4a", 0.0922, 0.6476, 0.0721], ["O", "4a", 0.0731, 0.4306, 0.876], ["N", "4a", 0.0645, 0.1445, 0.4826]], "relaxed_in": "r²SCAN", "starting_structure": "a calculated one from the Open Quantum Materials Database"}, "ground_state": {"method": "r²SCAN", "program": "dft", "energy_above_hull_meV_per_atom": 548, "magnetic_order": "antiferromagnetic"}, "notes_on_the_results": {"notes": ["For one entry of the Born tensor of the site O, r²SCAN+U, on its own structure, gives 0.18 e and HSE06 gives −2.06 e. So large a difference is rare in our runs, and either calculation's Born charges may be far off, as may any figure that rests on them.", "In r²SCAN the gap is under 0.3 eV, so the crystal was relaxed again in r²SCAN+U, with a U of 1.7 eV on Mn. These results are for that crystal, and the structure that is given is the one from which it began. The new cell is 20.5% larger, and its gap on the k-mesh is 1.09 eV.", "The longitudinal e is largest in size along c, at +1.54 C/m². Of that, −0.65 comes from the electrons with the atoms held, and +2.19 from the atoms' shifts.", "A plate's most nearly longitudinal thickness vibration has a coupling k² of up to 14.7%, with the plate's normal along c. Along it, the static permittivity with the cell held is 11.6, and the stiffness against stretching is 134 GPa. A shear thickness vibration's k² is up to 9.9%, with the normal along (x, y, z) = (0.67, 0.00, 0.75). Its motion is along (x, y, z) = (0.85, 0.00, −0.53), with an e of 0.59 C/m² in size and a stiffness at zero field of 33.0 GPa. The static permittivity along that normal is 10.7.", "In a film that its substrate holds in the plane, the transverse coefficient e₃₁,f, which is the charge on its faces for a stretch in the plane, is up to 0.87 C/m² in size, with the film's normal along c. With that normal, e₃₁,f is −0.87 C/m² for a stretch along (x, y, z) = (1.00, 0.00, 0.00), against −0.68 for one across that. Of the −0.87, +0.34 comes from the electrons with the atoms held, and −1.21 from the atoms' shifts. The harvesting figure e₃₁,f²/ε is up to 6.2 GPa, with the normal along c, where the film's relative permittivity is 13.6.", "In size, the largest longitudinal d is 16.3 pC/N, along c. The largest voltage coefficient g of a plate with electrodes on its faces, which is d over the free crystal's permittivity, both along its normal, is 125 mV m/N, along c. The largest shear coefficient of any cut is 19.6 pC/N in size, with the field along (x, y, z) = (0.57, 0.00, 0.82), and the shear in a plane that contains the field. The hydrostatic coefficient, which is the polarisation that an equal pressure on all sides gives, is 4.0 pC/N in size. For a field along the polar axis, in whichever sense gives the larger result, the least of the three principal strain coefficients is −9.0 pC/N.", "In r²SCAN+U the crystal relaxed again to a c axis 18% longer than the given structure's. So the given structure's own values may differ.", "The crystal has no gap in r²SCAN, and a separate run found one of 0.24 eV in HSE06.", "A comparison in PBEsol, with a U of 3.9 eV on Mn, on the crystal relaxed again, gave no result. A vibration at Γ is imaginary, at 140i cm⁻¹, so in PBEsol+U the crystal would distort, unless zero-point motion or heat holds it. The response to a strain is given only at a minimum. That vibration's kinetic energy is 49% O and 46% Si. Moving the atoms along the vibration at 140i cm⁻¹ would lower the space group to P2_1. That relaxation, and any run in PBEsol with phonons or Berry phases, count in this record's times, but not in its values.", "The remaining notes are on the crystal's structure and ground state.", "Started from a learned potential's guess instead, DFT relaxes the crystal into another form, with space group Pca2_1 and 13.12 Å³ per atom, which is 50 meV per atom lower, and which the energy above the hull doesn't count.", "The ground state's bands, in r²SCAN, touch or overlap only slightly, and that functional can close a real gap."]}, "run_times": {"this_property": ["r²SCAN+U single point, 2 runs (32 atoms, 24 k-points, spin-polarised): 24 s each on 4 vCPUs (AMD EPYC).", "r²SCAN+U single point (32 atoms, 108 k-points, spin-polarised): 27 s on 16 vCPUs (AMD EPYC).", "r²SCAN+U search for the lowest filling of the orbitals (32 atoms, 8 k-points, spin-polarised, light settings): 16 s on 4 vCPUs (AMD EPYC).", "r²SCAN+U relaxation, 2 runs (32 atoms, spin-polarised): 15 s (40 k-points, 2 steps) and 82 s (60 k-points, 18 steps) on 16 vCPUs (AMD EPYC).", "r²SCAN+U single point with band energies, 3 runs (32 atoms, 108 k-points, spin-polarised): from 27 s (bands at 8 k-points) to 63 s (bands at 62 k-points) on 16 vCPUs (AMD EPYC), summing to 2.1 min.", "r²SCAN+U finite-difference Γ-point phonons with their ground state (32 atoms, 60 k-points, spin-polarised): 9.0 min on 16 vCPUs (AMD EPYC).", "r²SCAN+U single point with Berry-phase polarisation, 32 runs (32 atoms, spin-polarised): from 18 s to 86 s (both of those: 120 k-points) on 16 vCPUs (AMD EPYC), summing to 34 min.", "HSE06 single point (32 atoms, 24 k-points, spin-polarised): 79 s on 16 vCPUs (AMD EPYC).", "HSE06 DFPT permittivity and Born charges with their ground state (32 atoms, 24 k-points, further k-points of its own for the field's response, spin-polarised): 8.3 min on 32 vCPUs (AMD EPYC).", "PBEsol+U single point, 2 runs (32 atoms, 24 k-points, spin-polarised): 22 to 24 s each on 4 vCPUs (AMD EPYC).", "PBEsol+U single point, 2 runs (32 atoms, 96 k-points, spin-polarised): 31 to 32 s each on 16 vCPUs (AMD EPYC).", "PBEsol+U search for the lowest filling of the orbitals (32 atoms, 6 k-points, spin-polarised, light settings): 44 s on 4 vCPUs (AMD EPYC).", "PBEsol+U relaxation (32 atoms, 40 k-points, spin-polarised, 9 steps): 39 s on 16 vCPUs (AMD EPYC).", "PBEsol+U single point with band energies, 3 runs (32 atoms, 96 k-points, spin-polarised): from 25 s (bands at 14 k-points) to 85 s (bands at 85 k-points) on 16 vCPUs (AMD EPYC), summing to 2.3 min.", "PBEsol+U DFPT Γ-point phonons, permittivity and Born charges with their ground state (32 atoms, 96 k-points, further k-points of its own for the field's response, spin-polarised): 7.3 min on 16 vCPUs (AMD EPYC).", "Together these used 21 vCPU-hours."]}}